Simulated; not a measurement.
{"formula": "CrPSe2S2", "space_group": "C2/m", "property": "magnetic ordering temperature, exchange couplings and magnons", "method": {"name": "r²SCAN+rVV10 fit to collinear orders' energies, with a classical Monte Carlo", "program": "The DFT code and UppASD 6.0.2", "known_error": "On insulators in our tests, it came within a quarter of the measured ordering temperature for 8 of 17, and was mostly too high."}, "notes": ["The couplings are from the energies of collinear orders, with the relaxed crystal held. 16 runs were made, in cells of up to 24 atoms. The k-meshes have 16 to 32 points.", "The Curie–Weiss temperature is much rougher than an ordering temperature, and can have the wrong sign where couplings compete.", "A coupling's neighbours are the number of such pairs that an atom of its first site has, on average.", "With the same couplings, quantum spins S would have mean-field and Curie–Weiss temperatures (S + 1)/S times as large as these classical ones.", "For Cr, Mn, Fe and Ni, r²SCAN's couplings are about 1.2 to 2.2 times too strong (judging by Alaei et al., arXiv:2504.15764). Classical spins order too low, which partly hides that in the temperature.", "The remaining notes are on the crystal's structure and ground state.", "Without a U, the gap in r²SCAN+rVV10 of a compound with moments on an open d shell can be several times too narrow.", "r²SCAN+rVV10 can choose the wrong magnetic order, or give one to a crystal that really has none."], "caution": "Some of these results are doubtful; see the notes after them.", "values": {"neel_temperature_K": 36, "mean_field_temperature_K": 118, "curie_weiss_temperature_K": 118, "model_keeps_the_order": true, "magnon_bandwidth_meV": 41, "mean_spins_with_what_they_induce_μB": {"Cr": 3.0}, "chief_couplings": [{"pair": "Cr–Cr", "distance_Å": 3.66, "neighbours": 1, "J_meV": 13.4}, {"pair": "Cr–Cr", "distance_Å": 3.86, "neighbours": 1, "J_meV": 13.6}, {"pair": "Cr–Cr", "distance_Å": 6.79, "neighbours": 4, "J_meV": 0.9}]}, "structure": {"cell": {"a": 11.299, "b": 7.524, "c": 6.19, "beta": 91.71}, "sites": [["Cr", "4g", 0, 0.2436, 0], ["P", "4i", 0.2017, 0, 0.8396], ["Se", "4i", 0.1282, 0, 0.172], ["Se", "4i", 0.3985, 0, 0.7896], ["S", "8j", 0.1352, 0.2276, 0.7098]], "relaxed_in": "r²SCAN+rVV10", "starting_structure": "a calculated one from the Open Quantum Materials Database"}, "ground_state": {"method": "r²SCAN+rVV10", "program": "dft", "energy_above_hull_meV_per_atom": 0, "magnetic_order": "antiferromagnetic"}, "notes_on_the_results": {"notes": ["They are fitted to E = −Σ J e·e over pairs of unit vectors, so a positive J favours parallel spins. There are 7 couplings, out to 7.3 Å, which take in those of longer bonds. Of the couplings, 4 are too small to tell from none, and taken as none. The fit misses the energies by 1.2 meV per spin, where those energies span 32 meV per spin. So large a misfit could hide weak couplings that matter, so the results are rough.", "All of one atom's couplings add up to: Cr +30.4 meV.", "In the model this order is stable against every small turn, so no spiral, canting or other order lies lower.", "In one direction its order has next to no stiffness, since its layers or chains are hardly coupled or since couplings cancel, and a lone layer or chain of such spins never quite orders. So the Monte Carlo's figure is only an estimate: the temperature at which the order spreads across the finite sample that was simulated, or across one of its layers. Whether and where the real crystal orders would depend on its anisotropy and on quantum fluctuations, which are left out.", "The magnons are from linear spin-wave theory without anisotropy, and a softer mode lies below the long waves, so no speed is given for them."]}, "run_times": {"this_property": ["r²SCAN+rVV10 single point, 14 runs (24 atoms, spin-polarised): from 7 s to 12 s (both of those: 18 k-points) on 16 vCPUs (AMD EPYC), summing to 2.2 min.", "r²SCAN+rVV10 single point, 2 runs (12 atoms, 32 k-points, spin-polarised): 14 to 17 s each on 4 vCPUs (AMD EPYC).", "UppASD, classical Heisenberg Monte Carlo temperature scan with the model's ground state and spin waves (4 spins and 12 couplings per cell, supercells of some thousands of spins): 39 s on 16 vCPUs (AMD EPYC).", "Together these used 47 vCPU-minutes."]}}